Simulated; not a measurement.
{"formula": "CaCO3", "space_group": "R-3c", "property": "the elastic constants, and the bulk, shear and Young's moduli, in HSE06", "method": {"name": "small strains in HSE06, starting from the crystal as relaxed in HSE06", "program": "dft", "run_in": "HSE06", "as_run": ["The DFT code strained the relaxed crystal in HSE06. Its stresses are corrected for a coarse k-mesh by runs of r²SCAN."], "by_quantity": ["bulk modulus: HSE06, Hill's mean"], "in_general": "The crystal is relaxed in HSE06, with D3 dispersion if its ground state is in HSE06+D3 or has layers, chains or molecules, and strained slightly along each independent direction, in its magnetic order. Each cell's atoms are relaxed on a coarse k-mesh, and r²SCAN's change of stress on a fine one corrects for that, except in magnetic, correlated or nearly gapless insulators. The moduli are Hill's means at 0 K. The DFT code relaxes the crystal and each strained cell's atoms, and gives the stresses. Our own scripts combine them and fit the constants."}, "notes": ["The DFT code strained the relaxed crystal in HSE06. Its stresses are corrected for a coarse k-mesh by runs of r²SCAN."], "values": {"bulk_modulus_in_HSE06_in_GPa": 79, "shear_modulus_in_HSE06_in_GPa": 34, "Young's_modulus_in_HSE06_in_GPa": 89}, "structure": {"cell": {"a": 5.003, "c": 17.159}, "sites": [["Ca", "6b", 0, 0, 0], ["C", "6a", 0, 0, 0.25], ["O", "18e", 0.2559, 0, 0.25]], "relaxed_in": "HSE06", "starting_structure": "a measured one from the Crystallography Open Database"}, "notes_on_the_results": {"notes": ["Elastic constants in GPa (atoms relaxed under strains of about 1%, x along a and y in the plane of a and b): C₁₁ = 155, C₁₂ = 60.7, C₁₃ = 55.4, C₃₃ = 87.9, C₄₄ = 34.7, C₁₄ = 19.0.", "A polycrystal, by Hill's mean: bulk modulus 78.9 GPa, shear modulus 34.1 GPa, Young's modulus 89.4 GPa, Poisson's ratio 0.31.", "Held at the hybrid's lattice and not its own, and with its atoms relaxed, r²SCAN gives a bulk modulus of 79.3 GPa and a shear modulus of 32.9 GPa."]}, "run_times": {"this_calculation": ["r²SCAN relaxation in a fixed cell for the elastic constants (10 atoms, 196 k-points, 3 steps): 9 s on 4 vCPUs (AMD EPYC).", "r²SCAN relaxation in a fixed cell for the elastic constants, 4 runs (10 atoms, 196 k-points): from 8 s to 21 s (both of those: 5 steps) on 16 vCPUs, summing to 59 s.", "HSE06 relaxation in a fixed cell for the elastic constants, 4 runs (10 atoms, 25 k-points): from 16 s (2 steps) to 24 s (3 steps) on 16 vCPUs (AMD EPYC), summing to 84 s.", "r²SCAN single point for the elastic constants, 8 runs (10 atoms): from 2 s (25 k-points) to 5 s (196 k-points) on 4 vCPUs (AMD EPYC), summing to 28 s.", "Together these used 41 vCPU-minutes."]}}